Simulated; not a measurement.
{"formula": "Eu2MgVO6", "space_group": "C2/m", "property": "magnetic ground state among collinear orders", "method": {"name": "r²SCAN", "program": "dft", "known_error": "On compounds whose moments are Eu's in our tests, it told rightly whether a magnet has a net moment or is an antiferromagnet in 40 of 65, gave a net moment to 25 of the 51 antiferromagnets, and gave moments to all 6 that have no magnetic order. Its competing phases and elements may have used any of our builds. Put on one zero, their energies agreed within 0.13 meV per atom in nine of ten, but about one magnetic run in fifty ended in another state."}, "notes": ["The moments are spins alone, and a site's is that within a sphere whose radius is about 0.4 of its atom's shortest bond.", "A label such as O2 counts that element's sites, in the structure's order.", "The polarisation is averaged over about 0.1 eV.", "r²SCAN can make the volume of a compound of divalent Eu 5% too small. It also binds trivalent Eu too weakly, by about 0.6 eV for each Eu atom beyond its usual error, in our test against measurement.", "r²SCAN can choose the wrong magnetic order in a metal."], "caution": "Some of these results are doubtful; see the notes after them.", "structure": {"cell": {"a": 9.371, "b": 5.417, "c": 5.494, "beta": 125.37}, "sites": [["Eu", "4i", 0.2493, 0, 0.7403], ["Mg", "2a", 0, 0, 0], ["V", "2d", 0, 0.5, 0.5], ["O", "4i", 0.2621, 0, 0.1853], ["O", "8j", 0.0424, 0.2577, 0.3042]], "relaxed_in": "r²SCAN", "starting_structure": "a guess, made by putting other elements into another crystal's structure, and relaxing or resizing it with learned potentials"}, "values": {"magnetic_order": "ferromagnetic", "kind_of_order_is_decided_in_this_method": true, "net_moment_μB_per_formula_unit": 13.0, "magnetisation_T": 1.33, "site_moments_μB": {"Eu": 6.3, "V": 0.12, "O2": -0.03}, "spin_polarisation_at_fermi_level_percent": 100, "whole_band_gap_of_the_insulating_spin_eV": 2.35, "list_of_orders_from_another_structure_or_filling": [{"order": "parallel spins", "energy_meV_per_magnetic_atom": 0}, {"order": "spins opposed in all of the Eu–Eu pairs at 3.79 Å, all at 3.81 Å, none at 5.41 Å, none at 5.45 Å and none at 5.49 Å", "energy_meV_per_magnetic_atom": 4.3}, {"order": "spins opposed in all of the Eu–Eu pairs at 3.79 Å, all at 3.81 Å, none at 5.41 Å, all at 5.45 Å and all at 5.49 Å", "energy_meV_per_magnetic_atom": 7.5}, {"order": "spins opposed in half of the Eu–Eu pairs at 3.79 Å, all at 3.81 Å, 2/3 at 5.41 Å, half at 5.45 Å and all at 5.49 Å", "energy_meV_per_magnetic_atom": 8.6}]}, "ground_state": {"method": "r²SCAN", "program": "dft", "energy_above_hull_meV_per_atom": 39}, "notes_on_the_results": {"notes": ["By their coarse meshes of k-points, the list's energies can be several meV off.", "The runs in the list of orders had another structure, spin state or filling of the orbitals than the ground state, so their energies don't measure the coupling of its spins.", "The crystal's relaxation began in space group R-3 with 10 atoms in the primitive cell, and didn't keep that symmetry.", "Its Eu has a moment of about 6 μB, which marks it as trivalent, or nearly so. The real trivalent ion has no moment in its ground state, since its orbital moment, which is left out here, cancels its spin. r²SCAN also puts its one empty majority-spin 4f level at or just above the Fermi level, which closes any real gap or makes it far too narrow.", "The pairs that O bridges at over 140° are Eu–O–Eu at 5.41 to 5.49 Å (160 to 176°).", "This is the lowest state found from 20 collinear starts. The list's distances and energies, per Eu, are from rougher runs with fewer k-points, on one structure close to the final one. With the two compared states relaxed and with the full k-points, the best other state lies 4.3 meV per Eu higher. The list leaves out further states, from +11.2 up.", "The starting structure's symmetry leaves electrons in a partly filled degenerate level, so strains that split it were tried too, and led to this state.", "Parallel spins gain 29 meV per Eu on leaving the crystal's symmetry, under which the electrons share a degenerate level's orbitals equally. That comes from filling some of those orbitals rather than others, together with the distortion, and mostly from the filling if the atoms hardly move.", "It is a half-metal, with its gap in the minority spin. r²SCAN puts europium's filled 4f states too high, which often closes a gap, and then makes its magnetic order and spin polarisation unreliable. In that functional the crystal's electrons nearly fill whole bands, so the real one may well be a semiconductor."]}}